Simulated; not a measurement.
{"formula": "TlYSnBr6", "space_group": "P-31c", "property": "Bader charges", "method": {"name": "r²SCAN+rVV10, with Bader's analysis of the density", "program": "our DFT code", "known_error": "In our tests on over 100 crystals, our DFT code's and VASP's mean charges of an element differed by 0.01 e in the median, and by about 0.3 e at most, in perchlorates, where our DFT code's match a calculation with all the electrons."}, "notes": ["A Bader charge is not an oxidation state: in a salt it's usually smaller, and in an alloy it also counts how the atoms share the space.", "Our own script averages the atoms' charges, and gives any maximum of the density on a bond between two like atoms of a non-metal or metalloid to those atoms.", "The values leave out spin–orbit coupling.", "The remaining notes are on the crystal's structure and ground state.", "The gap of a halide in r²SCAN+rVV10 is typically 25 to 35% too narrow, by our tests.", "With spin–orbit coupling a gap in r²SCAN+rVV10 is usually too narrow, so it needn't be nearer the real one than the gap without."], "structure": {"cell": {"a": 7.487, "c": 13.507}, "sites": [["Tl", "2b", 0, 0, 0], ["Y", "2c", "1/3", "2/3", 0.25], ["Sn", "2d", "2/3", "1/3", 0.25], ["Br", "12i", 0.0169, 0.3767, 0.1295]], "relaxed_in": "r²SCAN+rVV10", "starting_structure": "a calculated one from the Alexandria database"}, "values": {"mean_charges_e": {"Tl": 0.73, "Y": 2.08, "Sn": 1.22, "Br": -0.67}, "mean_basin_volumes_Å3": {"Tl": 33.2, "Y": 14.8, "Sn": 23.4, "Br": 41.4}}, "ground_state": {"method": "r²SCAN+rVV10", "program": "our DFT code", "energy_above_hull_meV_per_atom": 38, "magnetic_order": "none"}, "notes_on_the_results": {"notes": ["The basins leave out 2% of the cell, where the density is under 0.001 electrons per bohr³."]}, "run_times": {"this_property": ["Our DFT code, r²SCAN+rVV10 single point with Bader charges (18 atoms, 75 k-points): 18 s on 16 vCPUs (Intel Xeon)."]}}